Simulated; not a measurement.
{"series": "Permittivity and gap: perovskite AZrO₃ with 1 Y for Zr and 1 F for O in 8 formula units, in the lowest arrangement found, stress-free", "what_changes": "A", "about": "These values are gathered from the members' own records, and the series may have further members that aren't given here. A pair of members is compared in the methods that have both. The methods disagree on it if two put it in opposite orders, each by more than any stated margin, and it's otherwise too close to tell if one is within that margin. Signs are counted likewise. A percentage is null where the mean size is within the margin. Agreement between methods doesn't show that they're right.", "quantities": [{"quantity": "1000 over the mean static permittivity", "methods_and_checks": ["DFT in VASP at 0 K, in small ordered cells, from structures that the learned potential PET-MAD proposed. Each functional has its own relaxations. A ferroelectric cell's permittivity is that of one frozen domain. So a dopant or strain that makes it more polar can lower it here, and yet raise it at room temperature, by bringing the Curie point nearer. No such permittivity has a check against measurements. Of the checks against measurements that bear on such cells, r²SCAN+rVV10 passed 2 and missed 1, as the members' records say. It missed the check of changes with doping and alloying. A doped cell is one arrangement in one shape of cell, either of which can decide the sign of a change."], "members": [{"member": "Ba", "note": "By formal charges, its ions' shifts give a polarisation in µC/cm² of 1 in r²SCAN+rVV10, 1.3 in PBEsol and 1.3 in the LDA. Its own record lists a doubt.", "r²SCAN+rVV10": 23.0, "PBEsol": 20.2, "LDA": 23.1}, {"member": "Sr", "note": "By formal charges, its ions' shifts give a polarisation in µC/cm² of 1.4 in r²SCAN+rVV10, 1.4 in PBEsol and 1.4 in the LDA. Its own record lists a doubt.", "r²SCAN+rVV10": 31.2, "PBEsol": 28.9, "LDA": 32.6}], "agreement": {"margin": 0.4, "all methods": {"on_each_member's_sign": {"agree": 2, "disagree": 0}, "on_each_pair's_order": {"agree": 1, "disagree": 0}}, "PBEsol against r²SCAN+rVV10": {"on_each_member's_sign": {"agree": 2, "disagree": 0}, "on_each_pair's_order": {"agree": 1, "disagree": 0}, "mean_difference": -2.55, "mean_absolute_difference_as_percent_of_the_mean_size": 9.4, "mean_absolute_difference_in_changes_between_members_as_percent_of_their_mean_size": 6.1}, "LDA against r²SCAN+rVV10": {"on_each_member's_sign": {"agree": 2, "disagree": 0}, "on_each_pair's_order": {"agree": 1, "disagree": 0}, "mean_difference": 0.75, "mean_absolute_difference_as_percent_of_the_mean_size": 2.8, "mean_absolute_difference_in_changes_between_members_as_percent_of_their_mean_size": 15.9}}}, {"quantity": "the permittivity between fields of ±1 MV/cm along the most polarisable axis", "methods_and_checks": ["DFT in VASP at 0 K, in small ordered cells, from structures that the learned potential PET-MAD proposed. Each functional has its own relaxations. For such cells it has no check against measurements. A doped cell is one arrangement in one shape of cell, either of which can decide the sign of a change."], "members": [{"member": "Ba", "note": "Its own record lists a doubt.", "r²SCAN+rVV10": 46.8, "PBEsol": 53.8, "LDA": 47.3}, {"member": "Sr", "note": "Its own record lists a doubt.", "r²SCAN+rVV10": 35.6, "PBEsol": 39.5, "LDA": 34.8}], "agreement": {"margin": 1.4, "all methods": {"on_each_member's_sign": {"agree": 2, "disagree": 0}, "on_each_pair's_order": {"agree": 1, "disagree": 0}}, "PBEsol against r²SCAN+rVV10": {"on_each_member's_sign": {"agree": 2, "disagree": 0}, "on_each_pair's_order": {"agree": 1, "disagree": 0}, "mean_difference": 5.45, "mean_absolute_difference_as_percent_of_the_mean_size": 13.2, "mean_absolute_difference_in_changes_between_members_as_percent_of_their_mean_size": 27.7}, "LDA against r²SCAN+rVV10": {"on_each_member's_sign": {"agree": 2, "disagree": 0}, "on_each_pair's_order": {"agree": 1, "disagree": 0}, "mean_difference": -0.15, "mean_absolute_difference_as_percent_of_the_mean_size": 1.6, "mean_absolute_difference_in_changes_between_members_as_percent_of_their_mean_size": 11.6}}}, {"quantity": "the gap, in eV", "methods_and_checks": ["DFT in VASP at 0 K, in small ordered cells, from structures that the learned potential PET-MAD proposed. Each functional has its own relaxations, but for the hybrids and any G₀W₀, which are on the r²SCAN+rVV10 structures. Of the checks against measurements that bear on such cells, HSE06 passed 1 and missed none, as the members' records say. A doped cell is one arrangement in one shape of cell, either of which can decide the sign of a change."], "members": [{"member": "Ba", "note": "Its own record lists a doubt.", "r²SCAN+rVV10": 3.71, "PBEsol": 3.19, "LDA": 3.19, "HSE06": 4.73, "dielectric-dependent hybrid": 5.11}, {"member": "Sr", "note": "Its own record lists a doubt.", "r²SCAN+rVV10": 4.12, "PBEsol": 3.56, "LDA": 3.55, "HSE06": 5.24, "dielectric-dependent hybrid": 5.73}], "agreement": {"margin": 0.02, "all methods": {"on_each_member's_sign": {"agree": 2, "disagree": 0}, "on_each_pair's_order": {"agree": 1, "disagree": 0}}, "PBEsol against r²SCAN+rVV10": {"on_each_member's_sign": {"agree": 2, "disagree": 0}, "on_each_pair's_order": {"agree": 1, "disagree": 0}, "mean_difference": -0.54, "mean_absolute_difference_as_percent_of_the_mean_size": 13.8, "mean_absolute_difference_in_changes_between_members_as_percent_of_their_mean_size": 9.8}, "LDA against r²SCAN+rVV10": {"on_each_member's_sign": {"agree": 2, "disagree": 0}, "on_each_pair's_order": {"agree": 1, "disagree": 0}, "mean_difference": -0.545, "mean_absolute_difference_as_percent_of_the_mean_size": 13.9, "mean_absolute_difference_in_changes_between_members_as_percent_of_their_mean_size": 12.2}, "HSE06 against r²SCAN+rVV10": {"on_each_member's_sign": {"agree": 2, "disagree": 0}, "on_each_pair's_order": {"agree": 1, "disagree": 0}, "mean_difference": 1.07, "mean_absolute_difference_as_percent_of_the_mean_size": 27.3, "mean_absolute_difference_in_changes_between_members_as_percent_of_their_mean_size": 24.4}, "dielectric-dependent hybrid against r²SCAN+rVV10": {"on_each_member's_sign": {"agree": 2, "disagree": 0}, "on_each_pair's_order": {"agree": 1, "disagree": 0}, "mean_difference": 1.51, "mean_absolute_difference_as_percent_of_the_mean_size": 38.4, "mean_absolute_difference_in_changes_between_members_as_percent_of_their_mean_size": 51.2}}}]}